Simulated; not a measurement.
{"formula": "ScVO2(SeO3)2", "space_group": "P2_1/c", "property": "point defect", "of": {"defect": "V vacancy"}, "method": {"name": "r²SCAN supercell at one k-point, searched from several starting structures in PBEsol, corrected for its size, and set against HSE06's band edges", "program": "VASP 6.6.1, with our DFT code for the band edges and the permittivity, and pydefect 0.10.1 for the correction"}, "notes": ["Charges from +1 to −5 were calculated, in a supercell of 96 atoms whose images lie 9.2 Å apart. There, at one mean-value k-point, away from Γ, VASP relaxed 52 defect structures with PBEsol, and then, with r²SCAN, the best at each charge that the defect held. A relaxation stops, often at its first step in the second functional, once it is predicted to gain under 4 meV more in the first or 8 meV in the second, and that gain is counted. One that runs out of steps may have up to 50 meV left. The size correction (after Kumagai and Oba) uses a static permittivity of 7.0 to 10.4 by axis.", "Only the nearest neighbours are listed, so longer bonds may be left out.", "The remaining notes are on the crystal's structure and ground state.", "A real form can lie above another if it is made at high pressure or temperature. DFT can also misrank two forms, as r²SCAN puts rutile above anatase, and hcp Co above bcc.", "In our tests on thirteen oxides of pentavalent V, the gap in r²SCAN was from 13% narrower than the measured one to 30% wider, and more often wider."], "caution": "Some of these results are doubtful; see the notes after them.", "values": {"stable_charges": null, "transition_levels": null, "formation_energy_with_fermi_level_at_valence_band_top_eV": null, "formation_energy_with_fermi_level_in_mid_gap_eV": null}, "structure": {"cell": {"a": 6.621, "b": 15.919, "c": 6.683, "beta": 92.87}, "sites": [["Sc", "4e", 0.0584, 0.1983, 0.3555], ["V", "4e", 0.3314, 0.0166, 0.3152], ["Se", "4e", 0.0417, 0.1049, 0.851], ["Se", "4e", 0.4338, 0.684, 0.9731], ["O", "4e", 0.0247, 0.1766, 0.0361], ["O", "4e", 0.07, 0.1818, 0.6776], ["O", "4e", 0.1205, 0.0688, 0.3676], ["O", "4e", 0.2088, 0.5809, 0.6926], ["O", "4e", 0.2511, 0.6836, 0.1374], ["O", "4e", 0.37, 0.2177, 0.3828], ["O", "4e", 0.4242, 0.0618, 0.1301], ["O", "4e", 0.4956, 0.5723, 0.9694]], "relaxed_in": "r²SCAN", "starting_structure": "a measured one from the Crystallography Open Database"}, "ground_state": {"method": "r²SCAN", "program": "our DFT code", "energy_above_hull_meV_per_atom": 7, "magnetic_order": "none"}, "notes_on_the_results": {"notes": ["The band edges are HSE06's, by our DFT code, 4.0 eV apart. Aligned by the mean electrostatic potential, HSE06's valence-band top lies 0.57 eV below r²SCAN's, and its conduction-band bottom 0.64 eV above r²SCAN's, whose gap is 2.75 eV with the supercell's settings. Unless it is said below, a deep level stays put while those edges move, so its depth changes by that edge's shift.", "The defect's levels aren't settled, since at a charge of −3 and −5 a run didn't finish or didn't settle.", "The study goes on without counting those runs of the defect, so none of the numbers below is settled. That leaves no calculated state at a charge of −5, though one there may be stable. It may lie far lower, so any formation energy below may be far too high, and any charge beyond those that were calculated is a guess. As the Fermi level rises through the gap, the defect's charge goes from +1 to 0, then −2, then −3. (+1/0) lies 1.10 eV above the valence-band top and 2.86 eV below the conduction-band bottom. (0/−2) lies 1.95 eV above the valence-band top and 2.01 eV below the conduction-band bottom. It takes more than one electron at once, but there the charge −1 lies 0.03 eV higher, so near that a negative U isn't shown. (−2/−3) lies 3.72 eV above the valence-band top and 0.24 eV below the conduction-band bottom.", "At a charge of −3, one O atom nearby moves 2.1 Å, into the empty site, and then has 1 O at 1.48 Å. At a charge of −2, with one unpaired electron and 93% of the atoms' spin on two O, one O atom nearby moves 2.0 Å, into the empty site, and then has 1 O at 1.34 Å. At a charge of 0, with one unpaired electron and 96% of the atoms' spin on three O, one O atom nearby moves 1.6 Å, and then has 1 Se at 1.80 Å and 1 V at 1.81 Å, while 4 other O atoms move 0.8 to 1.6 Å towards the site, and 3 atoms have between them formed 2 O–O bonds of 1.31 to 1.41 Å. At a charge of +1, one O atom nearby moves 1.8 Å, and then has 1 Se at 1.77 Å and 1 V at 1.84 Å, while 3 other O atoms move 1.0 to 1.6 Å towards the site, and 3 atoms have between them formed 2 O–O bonds of 1.28 to 1.33 Å.", "Formation energy, not settled: 4.81 eV with the Fermi level in mid-gap (3.77 eV at the valence-band top and 0.61 eV at the conduction-band bottom), under the conditions of growth that favour the defect most, with a chemical potential, counted from the element at 0 K, of −5.95 eV for V, in equilibrium with O₂ gas at 1000 K and 1 bar, elemental Se and solid Sc₂(SeO₃)₃ from the Materials Project. Under the conditions that favour it least, it costs 0.08 eV more.", "At a charge of 0 the defect can capture an electron from the conduction-band bottom, which frees 1.98 eV. Its luminescence isn't settled, since its levels aren't, so these numbers are only for information. The atoms then rearrange, by 17.2 amu^½ Å in mass-weighted distance, and give 1.78 eV to phonons, so the emission peaks at 0.20 eV. Of that relaxation, 0.17 eV is the correction for the cell's size, mostly for the ions' polarisation beyond it. The motion and its forces are only those within the cell. An atom moves by 1.5 Å or more, so that distance is too long if a like site lies nearer. By the forces that set off that motion, the phonons' mean energy is 25 meV, and so the Huang–Rhys factor is 72. That makes the band 0.49 eV wide at half its height in the cold, and 0.74 eV at 300 K. The two states' parabolas cross 0.01 eV up, which is the classical barrier to capture without light. Any error in HSE06's gap passes into these energies. This capture is at the level (0/−1), 1.98 eV above the valence-band top and 1.98 eV below the conduction-band bottom. That isn't among the levels above, since the state at a charge of −1 misses being stable by 0.03 eV where it comes nearest. In that state, one O atom nearby moves 2.6 Å, into the empty site, and then has 2 O at 1.39 to 1.55 Å, while one other O atom moves 1.3 Å.", "At a charge of −3 and −5 at least one starting structure didn't settle, or rearranged the whole cell, and is left out. At a charge of −3 or above, the vacancy's holes can bond the anions around it in many ways. So further starting structures brought those anions together, or moved one towards the empty site. The most promising new structures, if any, were also relaxed in r²SCAN, and count where it finds them clearly lower. A still lower one isn't ruled out. That near the conduction-band bottom, and at so high a charge, (−2/−3) may not lie in the gap at all, given the error of the correction for the cell's size.", "The remaining notes are on the crystal's structure and ground state.", "The crystal lies 7 meV per atom above another structure of this formula, a measured one (COD 4336278) in space group P2_1/c too but with its atoms arranged differently."], "on_the_method": {"known_error": "This sort of defect wasn't checked systematically, but donors' levels deeper than 0.1 eV were 0.4 eV from measured ones on average, and anion vacancies' 0.6 eV; formation energies were 0.5 eV off for Schottky and Frenkel pairs, nearly all in halides, and a like calculation of neutral oxygen vacancies was 0.8 eV off."}}, "run_times": {"this_property": ["Our DFT code, r²SCAN single point (48 atoms, 16 k-points): 14 s on 16 vCPUs (AMD EPYC).", "Our DFT code, HSE06 single point with band energies (48 atoms, 16 k-points, bands at 1 k-point): 7.8 min on 32 vCPUs (AMD EPYC).", "Our DFT code, r²SCAN single point with band energies (48 atoms, 30 k-points, bands at 4 k-points): 20 s on 16 vCPUs (AMD EPYC).", "Our DFT code, r²SCAN DFPT Γ-point phonons, permittivity and Born charges with their ground state (48 atoms, 24 k-points, further k-points of its own for the field's response): 5.2 min on 16 vCPUs (AMD EPYC).", "pydefect, finite-size charge corrections, 48 runs: 2 to 4 s each on 4 vCPUs, summing to 2.2 min.", "Its runs, timed or not, include those on the perfect crystal, and any on an element, but not those behind its hull of competing phases."]}}